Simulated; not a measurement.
{"material": "amorphous SiO₂/largely crystalline HfO₂ with an oxide layer of 75% Ba and 25% Gd", "family": "dipole layers between amorphous silica and largely crystalline hafnia", "design": {"dopant": "Gd", "codopant": "Ba", "share": 75}, "added_cations_1e14_per_cm2": {"Ba": 5.44, "Gd": 1.81}, "method": "Learned potentials made this structure. NEP89 quenched the two films, and PET-MAD relaxed them, and then, with every mass set to 25 u, melted the middle of the stack at 5000 K, held it at 3200 K for 4.5 ps, cooled it to 1400 K in 9 ps and then to 100 K, and relaxed it. r²SCAN in VASP at 420 eV (PAW, Γ point, dipole correction) then relaxed it for up to 12 steps, towards 0.12 eV/Å. Atoms tagged 0 stayed where the potentials put them, and those tagged 2 moved as one body. A threshold shift is the vacuum step of a blank, which is the same stack with a layer of HfO₂, less this stack's. The learned potential is poor for open 4f shells, so it melted Y in place of Gd, and only the DFT relaxation tells the two apart. There Gd is trivalent, with its 4f electrons held in the core, so their levels are left out of the gap. Our DFT code has no PAW file of Eu, Gd or Yb with 4f in the core, so VASP calculated these cells. The undoped ones are our DFT code's.", "check_against_measurements": "This method missed its check: for six elements, differences between mean shifts were 0.32 V off, where 0.25 was allowed and predicting no change gives 0.44. That supports a large change's direction, and not its size. The other quantities are unchecked. No measured shift was compared for Ba. Measured with Gd alone, in other stacks: about −0.35 V from a cap of unknown dose, though +0.11 V without the gate's silicon overlayer (Caraveo-Frescas et al., Applied Physics Letters, 2012).", "limits": "There is no silicon channel, gate metal or fixed charge, and the layer was put at the interface by hand. The potentials have no explicit long-range electrostatics. PET-MAD's energies favour large dipoles more than r²SCAN's do, so it probably exaggerates differences between layers. The slab's free faces can set its gap. The melt's height is fixed by an assumed volume for each oxide, which the added thickness mostly repeats.", "note": "This is one small glass. Its step scatters from glass to glass by 0.6 to 1.2 V, depending on the layer, so only the mean of many is a prediction. A state's shares are of its weight inside VASP's PAW spheres, and another division would give other shares.", "zero_of_the_shifts": "The blank only adds HfO₂ to HfO₂, which should shift nothing, yet its vacuum step lies 0.26 ± 0.05 V from that of the stack with no layer, for an unknown cause. So the zero of these shifts is unsure by about that much, and those from the blank were mostly more negative than the measured ones.", "threshold_shift_of_all_cells_V": {"mean": -1.005, "standard_error": 0.079, "cells": 126, "mean_from_the_stack_with_no_layer": -0.74}, "r2SCAN": {"vacuum_step_hafnia_less_silica_eV": 2.409, "slab_gap_eV": 2.738, "highest_filled_state_shares": {"Si": 0.0, "O": 0.93, "Hf": 0.07, "Ba": 0.0, "Gd": 0.0}, "lowest_empty_state_shares": {"Si": 0.36, "O": 0.61, "Hf": 0.0, "Ba": 0.02, "Gd": 0.01}, "threshold_shift_V": -2.805, "largest_force_left_eV_per_angstrom": 0.105, "dopants": {"Ba": {"effective_coordination_number": 5.31, "oxygen_bond_angstrom": 2.685, "share_of_its_oxygens_on_Si": 0.58, "share_of_its_oxygens_on_Hf": 0.5}, "Gd": {"effective_coordination_number": 4.25, "oxygen_bond_angstrom": 2.234, "share_of_its_oxygens_on_Si": 0.5, "share_of_its_oxygens_on_Hf": 0.6}}, "Si_O_Si_bridges": 42, "oxygens_on_one_Si": 12, "O_O_bonds": 0}, "structure_from_the_learned_potentials": {"cell_angstrom": [10.5, 10.5, 31.0], "elements": "Si O O Si Si Si Si O O Si Si O Si O O O O O O Si O O Si O O O O Si O Si O Si O O O O O O Si O O O Si O Si O Si Si O Si O Si Si O O Si O O O O O O O Si O Si O O O O O O O O O O Hf O O O O O O Hf Hf O Hf Hf Hf Hf O Hf O O Hf Hf Hf O O O O O O Hf Hf O O O O O O O Hf O O Hf O O O O O Hf O Hf O O O O O O O Hf O Hf O Hf Hf O O O Hf O Hf Hf O O O Ba O Gd Gd O O Ba O Ba O O Ba Ba Ba", "tags": "11100111110010101000110110011010100010101011100001110010100110110111010111121121121111111211121121112122112111212211122121112212122112112111221111111111111111111", "positions_angstrom": [[3.918, 10.252, 14.216], [3.718, 3.494, 10.969], [2.854, 9.622, 15.258], [3.596, 3.694, 6.805], [5.059, 10.08, 8.625], [7.577, 4.217, 12.243], [0.029, 8.022, 11.979], [10.283, 8.577, 13.433], [2.245, 0.743, 10.837], [4.935, 6.333, 15.286], [6.963, 6.134, 8.392], [6.933, 4.547, 8.683], [0.724, 0.102, 11.066], [4.485, 0.013, 5.415], [6.117, 5.252, 15.264], [4.47, 0.942, 7.929], [1.022, 9.011, 11.124], [0.477, 1.61, 8.072], [4.698, 9.013, 7.477], [1.615, 8.083, 7.264], [0.08, 0.706, 12.375], [10.373, 5.86, 9.542], [4.222, 6.594, 6.758], [0.353, 4.305, 11.815], [8.141, 3.672, 10.822], [10.227, 4.294, 7.414], [6.672, 10.283, 8.792], [6.072, 9.21, 15.87], [3.518, 1.316, 14.244], [5.058, 1.201, 6.412], [10.285, 5.368, 14.373], [3.952, 9.093, 6.013], [10.101, 0.208, 9.903], [4.401, 7.62, 5.477], [2.312, 8.982, 6.055], [0.42, 6.954, 7.192], [0.972, 6.697, 11.883], [8.428, 6.353, 7.69], [3.007, 4.11, 9.648], [5.656, 6.439, 7.5], [9.127, 7.745, 11.173], [4.059, 3.789, 8.353], [3.68, 0.146, 11.304], [4.75, 1.251, 11.798], [7.278, 3.267, 9.543], [4.502, 2.638, 5.961], [7.608, 0.792, 7.893], [0.862, 3.185, 7.889], [8.03, 2.126, 8.764], [7.582, 7.257, 11.301], [5.611, 7.667, 16.001], [0.867, 5.478, 10.796], [9.959, 5.845, 7.931], [2.048, 3.235, 6.789], [6.69, 8.347, 12.01], [10.395, 0.1, 8.326], [6.904, 6.95, 9.8], [1.39, 3.783, 9.316], [3.802, 5.15, 6.157], [4.335, 9.776, 10.063], [3.533, 9.699, 12.636], [8.996, 0.065, 7.464], [0.58, 2.906, 14.12], [5.107, 2.752, 11.353], [0.916, 9.347, 8.065], [10.301, 4.126, 13.402], [5.902, 2.575, 9.988], [6.991, 1.63, 16.161], [6.688, 1.162, 6.577], [2.514, 5.556, 10.29], [2.917, 7.122, 7.673], [7.446, 5.821, 12.114], [3.948, 2.54, 21.371], [4.531, 7.315, 19.632], [1.169, 8.266, 20.526], [6.724, 0.305, 25.585], [0.759, 7.864, 18.535], [9.295, 9.944, 20.72], [8.654, 6.081, 23.945], [0.678, 2.322, 18.354], [6.067, 1.612, 20.544], [9.918, 4.041, 23.204], [5.493, 9.828, 14.429], [6.7, 1.116, 18.022], [3.561, 5.921, 18.355], [6.248, 6.131, 22.727], [4.864, 3.274, 19.565], [8.268, 4.186, 19.917], [0.208, 2.431, 22.249], [5.251, 5.882, 24.455], [9.952, 5.256, 20.68], [5.572, 2.396, 22.581], [3.915, 5.053, 20.734], [3.564, 9.473, 24.413], [5.662, 10.227, 20.837], [10.311, 5.948, 22.579], [7.59, 7.66, 23.239], [4.094, 10.061, 19.504], [1.053, 0.761, 21.261], [1.402, 5.965, 18.432], [6.636, 4.883, 25.429], [0.79, 10.046, 18.198], [0.356, 7.582, 23.709], [5.484, 9.924, 24.395], [3.154, 8.542, 20.513], [9.125, 7.64, 21.806], [7.398, 2.748, 23.496], [6.396, 4.099, 20.964], [9.444, 2.543, 20.536], [3.61, 7.507, 22.145], [1.976, 2.544, 23.33], [2.945, 3.977, 18.632], [2.728, 0.616, 23.158], [6.049, 7.952, 24.565], [9.157, 8.152, 18.425], [8.13, 8.383, 20.098], [5.367, 5.038, 18.575], [6.369, 0.337, 22.778], [4.61, 4.168, 23.432], [6.868, 9.759, 19.264], [3.497, 6.613, 24.957], [2.927, 4.163, 22.29], [2.73, 8.162, 18.187], [9.529, 9.684, 16.814], [8.532, 9.339, 23.856], [9.876, 0.873, 23.3], [10.059, 0.441, 15.407], [8.888, 2.468, 25.534], [9.433, 4.514, 18.267], [1.824, 5.707, 22.923], [4.444, 1.359, 23.981], [0.851, 4.136, 19.19], [4.184, 6.67, 13.911], [8.166, 0.997, 24.416], [8.836, 0.65, 18.089], [10.19, 9.406, 22.558], [8.29, 4.124, 24.63], [1.42, 3.595, 21.016], [3.831, 10.079, 21.848], [6.539, 8.368, 21.494], [2.447, 7.74, 23.713], [1.442, 9.671, 23.461], [10.384, 0.869, 19.524], [5.685, 6.109, 20.791], [0.202, 8.092, 16.534], [7.166, 3.011, 18.611], [7.49, 6.315, 19.8], [4.892, 3.079, 15.741], [3.746, 5.865, 16.339], [1.212, 0.903, 14.176], [3.239, 10.25, 17.619], [4.72, 1.87, 18.071], [7.705, 9.172, 15.875], [7.854, 6.252, 16.992], [6.047, 3.548, 12.43], [8.164, 10.176, 13.323], [8.653, 3.662, 13.305], [5.379, 10.072, 17.008], [9.252, 2.838, 16.322], [4.315, 7.24, 11.592], [1.612, 7.014, 14.822]]}, "structure_after_r2SCAN": {"cell_angstrom": [10.5, 10.5, 31.0], "elements": "Si O O Si Si Si Si O O Si Si O Si O O O O O O Si O O Si O O O O Si O Si O Si O O O O O O Si O O O Si O Si O Si Si O Si O Si Si O O Si O O O O O O O Si O Si O O O O O O O O O O Hf O O O O O O Hf Hf O Hf Hf Hf Hf O Hf O O Hf Hf Hf O O O O O O Hf Hf O O O O O O O Hf O O Hf O O O O O Hf O Hf O O O O O O O Hf O Hf O Hf Hf O O O Hf O Hf Hf O O O Ba O Gd Gd O O Ba O Ba O O Ba Ba Ba", "tags": "11100111110010101000110110011010100010101011100001110010100110110111010111121121121111111211121121112122112111212211122121112212122112112111221111111111111111111", "positions_angstrom": [[3.661, 10.271, 14.241], [3.711, 3.51, 10.957], [2.539, 9.654, 15.236], [3.596, 3.694, 6.805], [5.059, 10.08, 8.625], [7.506, 4.233, 12.253], [-0.056, 8.04, 12.036], [10.177, 8.642, 13.471], [2.164, 0.738, 10.806], [4.581, 6.334, 15.472], [6.963, 6.134, 8.392], [6.933, 4.547, 8.683], [0.633, 0.139, 11.1], [4.485, 0.013, 5.415], [5.748, 5.235, 15.444], [4.47, 0.942, 7.929], [0.911, 9.049, 11.179], [0.477, 1.61, 8.072], [4.698, 9.013, 7.477], [1.615, 8.083, 7.264], [-0.056, 0.774, 12.371], [10.362, 5.853, 9.536], [4.222, 6.594, 6.758], [0.311, 4.302, 11.83], [8.1, 3.703, 10.831], [10.227, 4.294, 7.414], [6.672, 10.283, 8.792], [5.72, 9.227, 16.011], [3.281, 1.334, 14.236], [5.058, 1.201, 6.412], [10.153, 5.499, 14.235], [3.952, 9.093, 6.013], [10.06, 0.212, 9.884], [4.401, 7.62, 5.477], [2.312, 8.982, 6.055], [0.42, 6.954, 7.192], [0.912, 6.735, 11.887], [8.428, 6.353, 7.69], [2.987, 4.131, 9.658], [5.656, 6.439, 7.5], [9.052, 7.714, 11.223], [4.059, 3.789, 8.353], [3.592, 0.141, 11.302], [4.668, 1.244, 11.794], [7.261, 3.261, 9.552], [4.502, 2.638, 5.961], [7.608, 0.792, 7.893], [0.862, 3.185, 7.889], [8.03, 2.126, 8.764], [7.498, 7.267, 11.31], [5.258, 7.682, 16.148], [0.82, 5.496, 10.838], [9.959, 5.845, 7.931], [2.048, 3.235, 6.789], [6.585, 8.354, 12.004], [10.395, 0.1, 8.326], [6.891, 6.968, 9.779], [1.39, 3.783, 9.316], [3.802, 5.15, 6.157], [4.29, 9.801, 10.045], [3.415, 9.703, 12.628], [8.996, 0.065, 7.464], [0.423, 2.952, 14.237], [5.07, 2.728, 11.358], [0.916, 9.347, 8.065], [10.21, 4.153, 13.43], [5.894, 2.545, 9.998], [6.554, 1.698, 16.343], [6.688, 1.162, 6.577], [2.474, 5.565, 10.312], [2.917, 7.122, 7.673], [7.299, 5.83, 12.108], [3.444, 2.585, 21.545], [4.012, 7.302, 19.798], [0.729, 8.262, 20.645], [6.199, 0.321, 25.744], [0.329, 7.877, 18.683], [8.847, 9.947, 20.902], [8.129, 6.097, 24.103], [0.2, 2.336, 18.541], [5.543, 1.644, 20.718], [9.393, 4.057, 23.362], [5.209, 9.802, 14.527], [6.273, 1.146, 18.204], [3.09, 5.912, 18.538], [5.725, 6.16, 22.88], [4.364, 3.279, 19.756], [7.785, 4.18, 20.102], [-0.302, 2.457, 22.44], [4.727, 5.898, 24.613], [9.429, 5.252, 20.865], [5.038, 2.426, 22.786], [3.421, 5.073, 20.899], [3.04, 9.489, 24.571], [5.191, 10.26, 21.021], [9.786, 5.963, 22.765], [7.066, 7.676, 23.397], [3.68, 10.007, 19.649], [0.582, 0.831, 21.416], [0.936, 5.97, 18.6], [6.111, 4.899, 25.587], [0.314, 10.064, 18.365], [-0.169, 7.598, 23.867], [4.959, 9.94, 24.553], [2.691, 8.553, 20.703], [8.611, 7.65, 21.979], [6.873, 2.764, 23.654], [5.916, 4.137, 21.11], [8.954, 2.54, 20.701], [3.113, 7.542, 22.325], [1.451, 2.56, 23.488], [2.47, 3.973, 18.804], [2.203, 0.632, 23.316], [5.525, 7.968, 24.723], [8.725, 8.201, 18.613], [7.66, 8.412, 20.272], [4.88, 5.026, 18.751], [5.845, 0.353, 22.936], [4.085, 4.184, 23.59], [6.428, 9.826, 19.455], [2.973, 6.629, 25.115], [2.407, 4.192, 22.449], [2.264, 8.164, 18.247], [9.143, 9.714, 17.008], [8.008, 9.355, 24.015], [9.352, 0.889, 23.458], [9.688, 0.413, 15.52], [8.364, 2.484, 25.693], [8.966, 4.515, 18.445], [1.3, 5.723, 23.081], [3.92, 1.375, 24.14], [0.369, 4.147, 19.372], [3.861, 6.684, 14.078], [7.641, 1.013, 24.574], [8.388, 0.676, 18.233], [9.654, 9.412, 22.777], [7.766, 4.14, 24.788], [0.907, 3.626, 21.194], [3.328, 10.124, 21.986], [6.057, 8.395, 21.641], [1.923, 7.756, 23.871], [0.918, 9.687, 23.619], [9.91, 0.887, 19.729], [5.202, 6.114, 20.952], [-0.265, 8.088, 16.682], [6.728, 3.012, 18.792], [6.994, 6.361, 19.943], [4.43, 3.109, 15.975], [3.377, 5.882, 16.513], [0.915, 0.864, 14.301], [2.838, 10.298, 17.779], [4.271, 1.865, 18.246], [7.349, 9.205, 16.021], [7.409, 6.265, 17.263], [6.002, 3.528, 12.422], [7.941, 10.126, 13.509], [8.564, 3.684, 13.317], [4.992, 10.094, 17.126], [8.856, 2.812, 16.512], [4.205, 7.212, 11.812], [1.324, 7.102, 15.083]]}, "run_times": ["melt and quench of 2 cells with the learned potential PET-MAD, 64 runs (161 atoms): 1,948 to 7,378 s each on 4 vCPUs (AMD EPYC, Intel Xeon).", "r²SCAN relaxation in VASP, 126 runs (161 atoms): 1,208 to 7,001 s each on 16 vCPUs (AMD EPYC, Intel Xeon).", "HSE06 single point in VASP, 4 runs (161 atoms): 1,937 to 2,268 s each on 16 vCPUs (AMD EPYC)."]}